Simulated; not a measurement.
{"formula": "SrPd3O6", "space_group": "Cmmm", "property": "band gap", "method": {"name": "HSE06, without phonons or spin–orbit coupling, but for the values that name the coupling", "program": "dft", "known_error": "We have no test on such crystals, and in our tests on nine compounds of Pd, Pt or Ir without moments, none an oxide, fluoride or chloride, HSE06 missed the measured gap by 0.3 eV on average, either way."}, "notes": ["The change that spin–orbit coupling makes to the gap is from HSE06 made self-consistent with it.", "Coordinates of k are in the reciprocal axes of the conventional cell."], "caution": "The crystal's structure or ground state is in some doubt; see the notes after the results.", "values": {"band_gap_eV": 1.03, "gap_type": "indirect", "valence_top_at": "zone-boundary point k = (0.5, 0.5, 0.5)", "conduction_bottom_at": "zone-boundary point k = (0, 1, 0.5)", "least_direct_gap_eV": 1.08, "least_direct_gap_at": "zone-boundary point k = (0, 1, 0.5)", "band_gap_with_spin_orbit_eV": 1.02, "least_direct_gap_with_spin_orbit_eV": 1.08}, "structure": {"cell": {"a": 7.314, "b": 10.38, "c": 3.192}, "sites": [["Sr", "2a", 0, 0, 0], ["Pd", "2b", 0.5, 0, 0], ["Pd", "4f", 0.25, 0.25, 0.5], ["O", "4j", 0, 0.1751, 0.5], ["O", "8p", 0.201, 0.3695, 0]], "relaxed_in": "r²SCAN", "starting_structure": "a calculated one, made by putting other elements into a structure from the Materials Project or the Crystallography Open Database and relaxing it with the learned potential PET-OMat"}, "ground_state": {"method": "r²SCAN", "program": "dft", "energy_above_hull_meV_per_atom": 0, "band_gap_eV": 0.0, "magnetic_order": "none"}, "notes_on_the_results": {"notes": ["The structure was relaxed as a metal's, since r²SCAN leaves it no gap.", "The remaining notes are on the crystal's structure and ground state.", "The ground state's bands, in r²SCAN, touch or overlap only slightly, and that functional can close a real gap."]}, "run_times": {"this_property": ["HSE06 single point with band energies (10 atoms, 150 k-points, bands at 4 k-points): 25 s on 16 vCPUs (Intel Xeon).", "r²SCAN+SOC single point with band energies (10 atoms, 256 k-points, with a search for the band edges over many further k-points): 13 s on 16 vCPUs (AMD EPYC).", "HSE06+SOC single point with band energies (10 atoms, 150 k-points, bands at 2 k-points): 2.6 min on 16 vCPUs (AMD EPYC).", "Together these used 52 vCPU-minutes."]}}